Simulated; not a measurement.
{"formula": "SrAg2O2", "space_group": "I4_1/amd", "property": "Bader charges", "method": {"name": "r²SCAN, with Bader's analysis of the density", "program": "our DFT code", "known_error": "In our tests on over 100 crystals, our DFT code's and VASP's mean charges of an element differed by 0.01 e in the median, and by about 0.3 e at most, in perchlorates, where our DFT code's match a calculation with all the electrons."}, "notes": ["A Bader charge is not an oxidation state: in a salt it's usually smaller, and in an alloy it also counts how the atoms share the space.", "Our own script averages the atoms' charges, and gives any maximum of the density on a bond between two like atoms of a non-metal or metalloid to those atoms.", "The remaining notes are on the crystal's structure and ground state.", "r²SCAN puts Cu's and Ag's filled d levels too high, so such a compound's gap is typically 0.8 to 1.5 eV too narrow, and can close."], "values": {"mean_charges_e": {"Ag": 0.42, "Sr": 1.59, "O": -1.22}, "mean_basin_volumes_Å3": {"Ag": 19.2, "Sr": 17.1, "O": 14.0}}, "structure": {"origin_choice": 2, "cell": {"a": 5.613, "c": 10.59}, "sites": [["Ag", "8c", 0, 0, 0], ["Sr", "4b", 0, 0.25, 0.375], ["O", "8e", 0, 0.25, 0.1464]], "relaxed_in": "r²SCAN", "starting_structure": "a calculated one from the Open Quantum Materials Database"}, "ground_state": {"method": "r²SCAN", "program": "our DFT code", "energy_above_hull_meV_per_atom": 49, "magnetic_order": "none"}, "run_times": {"this_property": ["Our DFT code, r²SCAN single point with Bader charges (10 atoms, 245 k-points): 10 s on 4 vCPUs (AMD EPYC)."]}}